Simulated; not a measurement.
{"material": "amorphous SiO₂/largely crystalline HfO₂ with an oxide layer of Zr, at 3.6×10¹⁴ cations/cm²", "family": "thinner and thicker dipole layers between amorphous silica and largely crystalline hafnia", "design": {"dopant": "Zr", "codopant": null, "share": 50, "cations": 4}, "added_cations_1e14_per_cm2": {"Zr": 3.63}, "method": "Learned potentials made this structure. NEP89 quenched the two films, and PET-MAD relaxed them, and then, with every mass set to 25 u, melted the middle of the stack at 5000 K, held it at 3200 K for 4.5 ps, cooled it to 1400 K in 9 ps and then to 100 K, and relaxed it. r²SCAN at 500 eV (PAW, Γ point, dipole correction) then relaxed it for up to 12 steps, towards 0.12 eV/Å. Atoms tagged 0 stayed where the potentials put them, and those tagged 2 moved as one body. The undoped stacks' and crystalline oxides' values were calculated beforehand in the DFT code, with the same PAW files. A threshold shift is the vacuum step of a blank, which is the same stack with a layer of HfO₂, less this stack's. The blank's layer has as many cations as this one. What HSE06 adds to the blank is taken from a blank with eight. No cell was tested for whether bonds still join the silica to the hafnia.", "check_against_measurements": "At this dose the method failed its check. With La, Al and Y, mean shifts from the blank were 0.165 V off, where predicting no shift gives 0.166, though the three came out in the measured order. From the stack with no layer, which wasn't the check's zero, they were 0.05 V off. The measured values were interpolated or scaled from other doses, and the other elements and quantities are unchecked at this one. No measured shift was compared for Zr.", "limits": "There is no silicon channel, gate metal or fixed charge, and the layer was put at the interface by hand. The potentials have no explicit long-range electrostatics. PET-MAD's energies favour large dipoles more than r²SCAN's do, so it probably exaggerates differences between layers. The slab's free faces can set its gap. The melt's height is fixed by an assumed volume for each oxide, which the added thickness mostly repeats.", "note": "This is one small glass. Its step scatters from glass to glass by 0.6 to 1.2 V, depending on the layer, so only the mean of many is a prediction. A state's shares are as the DFT code divides it among the atoms, and another division would give other shares.", "zero_of_the_shifts": "The blank only adds HfO₂ to HfO₂, which should shift nothing, yet its vacuum step lies 0.21 ± 0.05 V from that of the stack with no layer, for an unknown cause. So the zero of these shifts is unsure by about that much, and those from the blank were mostly more negative than the measured ones. This layer's mean shift is negative from the blank and positive from the stack with no layer, so the calculation doesn't show which way it moves a threshold.", "threshold_shift_of_all_cells_V": {"mean": -0.005, "standard_error": 0.066, "cells": 126, "mean_from_the_stack_with_no_layer": 0.207}, "r2SCAN": {"vacuum_step_hafnia_less_silica_eV": -2.474, "slab_gap_eV": 3.866, "highest_filled_state_shares": {"O": 0.96, "Si": 0.03, "Hf": 0.0, "Zr": 0.01}, "lowest_empty_state_shares": {"O": 0.4, "Si": 0.0, "Hf": 0.6, "Zr": 0.0}, "threshold_shift_V": 1.96, "largest_force_left_eV_per_angstrom": 0.111, "dopants": {"Zr": {"effective_coordination_number": 4.49, "oxygen_bond_angstrom": 2.048, "share_of_its_oxygens_on_Si": 0.61, "share_of_its_oxygens_on_Hf": 0.44}}, "Si_O_Si_bridges": 40, "oxygens_on_one_Si": 16, "O_O_bonds": 0}, "structure_from_the_learned_potentials": {"cell_angstrom": [10.5, 10.5, 28.0], "elements": "O O O Si O O Si O O Si Si Si O O Si Si O Si O Si O Si Si Si O O Si O Si O O O Si Si O O Si O O Si O O Si O O O O O O O O O O Si O Si Si O O Si O O O O O O O O Si O O O O Hf Hf O O O O O O O O Hf Hf O O Hf O O O Hf O O O O Hf Hf O O O O Hf O Hf O O O Hf O Hf Hf O O O O O Hf Hf Hf O O O Hf Hf O O Hf O Hf O O O Hf O Hf O O O O Hf O Hf O Zr O O O Zr Zr Zr O O O O O", "tags": "011011110011110001000010000011011101011110111101000011001110011110001010212112212221211212111111112222111222212212111221122122111222221121122211111111111111", "positions_angstrom": [[9.99, 1.163, 5.339], [7.078, 1.115, 10.865], [2.939, 1.442, 14.763], [6.334, 0.602, 7.129], [0.014, 8.524, 9.273], [8.538, 2.779, 12.334], [8.21, 2.278, 10.847], [0.919, 7.003, 11.516], [8.33, 4.993, 7.832], [7.31, 4.896, 9.096], [0.375, 1.791, 9.254], [4.319, 8.716, 9.785], [7.218, 8.893, 10.567], [1.352, 2.606, 10.278], [10.016, 8.405, 7.72], [2.273, 7.023, 6.949], [2.165, 5.665, 6.051], [6.557, 7.435, 10.953], [5.89, 4.426, 8.415], [10.462, 2.546, 6.128], [2.137, 4.033, 8.12], [7.879, 7.685, 5.906], [3.437, 0.34, 15.759], [8.198, 4.75, 6.215], [9.816, 9.944, 7.219], [5.176, 10.099, 6.577], [4.969, 8.501, 6.799], [7.59, 0.715, 6.111], [5.345, 4.762, 14.535], [6.945, 6.265, 9.879], [8.616, 7.689, 7.343], [6.229, 8.675, 14.808], [1.891, 3.652, 11.41], [0.065, 5.721, 11.076], [2.608, 6.528, 8.474], [7.682, 3.706, 10.16], [9.007, 10.452, 5.894], [2.333, 7.985, 13.446], [2.778, 4.747, 10.55], [6.587, 10.311, 10.053], [1.158, 9.56, 11.496], [3.49, 7.952, 6.355], [10.112, 9.295, 14.757], [9.014, 5.837, 11.284], [9.44, 1.69, 9.996], [6.04, 4.459, 13.138], [8.546, 9.016, 5.142], [0.573, 4.447, 11.963], [6.987, 0.029, 8.494], [0.841, 7.789, 6.998], [8.214, 6.169, 5.372], [1.482, 3.083, 5.768], [4.924, 7.662, 10.876], [1.24, 9.443, 9.882], [6.249, 7.796, 6.061], [5.566, 3.624, 7.016], [2.037, 5.215, 9.194], [7.025, 7.025, 12.462], [1.124, 0.367, 9.158], [2.477, 4.132, 6.536], [10.492, 2.224, 7.711], [2.527, 0.436, 17.162], [4.964, 10.177, 10.15], [2.733, 8.867, 9.612], [10.217, 8.498, 13.341], [5.664, 2.043, 7.329], [4.088, 3.887, 6.388], [4.992, 8.235, 8.388], [1.078, 8.266, 12.476], [6.736, 4.058, 5.968], [0.458, 5.444, 9.519], [9.41, 3.754, 5.785], [3.472, 0.451, 20.844], [8.579, 0.283, 18.64], [2.059, 5.707, 21.329], [10.16, 3.591, 17.455], [7.942, 2.187, 19.096], [8.68, 2.209, 22.808], [8.682, 9.205, 22.81], [2.147, 5.55, 19.11], [0.944, 0.458, 21.044], [6.195, 3.959, 21.044], [0.622, 9.208, 22.856], [6.127, 5.917, 17.415], [9.976, 0.457, 22.436], [1.366, 5.914, 15.502], [2.273, 9.29, 19.226], [2.06, 9.207, 21.329], [4.675, 5.608, 18.756], [8.681, 5.709, 22.811], [8.897, 8.516, 15.466], [8.645, 4.085, 18.658], [7.156, 0.244, 17.232], [5.148, 3.396, 15.461], [7.447, 5.788, 19.212], [4.919, 2.298, 18.429], [3.521, 7.489, 18.658], [6.362, 2.226, 16.69], [8.723, 7.452, 20.851], [3.43, 9.205, 22.802], [8.724, 0.453, 20.853], [0.621, 2.208, 22.857], [1.048, 9.492, 17.574], [4.676, 9.274, 18.48], [1.008, 5.235, 17.305], [6.196, 0.46, 21.043], [3.47, 3.955, 20.846], [0.942, 3.957, 21.041], [4.723, 7.457, 22.431], [9.821, 5.973, 18.256], [7.312, 9.208, 21.337], [2.058, 2.208, 21.328], [7.502, 9.199, 19.32], [5.869, 2.208, 22.857], [4.569, 7.262, 16.842], [7.019, 4.073, 17.445], [2.619, 3.957, 16.98], [4.723, 0.456, 22.429], [9.976, 3.957, 22.435], [9.917, 1.982, 15.795], [2.434, 2.171, 19.276], [0.945, 7.457, 21.043], [6.197, 7.459, 21.046], [3.536, 3.84, 18.738], [4.723, 3.957, 22.43], [5.87, 5.707, 22.858], [7.177, 7.612, 17.288], [5.76, 9.18, 16.591], [9.96, 0.384, 14.63], [7.31, 2.209, 21.336], [3.428, 2.206, 22.799], [3.43, 5.709, 22.801], [0.623, 5.706, 22.855], [9.976, 7.457, 22.435], [3.813, 5.387, 14.542], [8.606, 7.521, 18.761], [3.472, 7.453, 20.844], [3.691, 9.267, 15.536], [9.936, 9.012, 18.626], [8.721, 3.956, 20.853], [7.311, 5.708, 21.338], [5.87, 9.21, 22.857], [3.777, 0.609, 18.793], [0.976, 9.007, 15.627], [7.646, 7.322, 14.396], [1.988, 7.531, 17.375], [4.933, 0.685, 16.35], [8.02, 2.361, 15.671], [7.995, 4.701, 12.605], [2.6, 3.444, 14.677], [2.789, 7.29, 15.228], [0.716, 3.187, 14.956], [2.703, 3.192, 12.702], [10.199, 0.688, 17.413], [6.279, 5.848, 15.36], [8.645, 5.567, 14.194]]}, "structure_after_r2SCAN": {"cell_angstrom": [10.5, 10.5, 28.0], "elements": "O O O Si O O Si O O Si Si Si O O Si Si O Si O Si O Si Si Si O O Si O Si O O O Si Si O O Si O O Si O O Si O O O O O O O O O O Si O Si Si O O Si O O O O O O O O Si O O O O Hf Hf O O O O O O O O Hf Hf O O Hf O O O Hf O O O O Hf Hf O O O O Hf O Hf O O O Hf O Hf Hf O O O O O Hf Hf Hf O O O Hf Hf O O Hf O Hf O O O Hf O Hf O O O O Hf O Hf O Zr O O O Zr Zr Zr O O O O O", "tags": "011011110011110001000010000011011101011110111101000011001110011110001010212112212221211212111111112222111222212212111221122122111222221121122211111111111111", "positions_angstrom": [[9.99, 1.163, 5.339], [7.054, 1.098, 10.876], [2.419, 1.376, 14.822], [6.334, 0.602, 7.129], [-0.014, 8.522, 9.28], [8.377, 2.818, 12.376], [8.155, 2.29, 10.868], [0.764, 7.03, 11.528], [8.33, 4.993, 7.832], [7.31, 4.896, 9.096], [0.336, 1.806, 9.258], [4.275, 8.734, 9.752], [7.16, 8.884, 10.581], [1.312, 2.619, 10.28], [10.016, 8.405, 7.72], [2.273, 7.023, 6.949], [2.165, 5.665, 6.051], [6.467, 7.435, 10.918], [5.89, 4.426, 8.415], [10.462, 2.546, 6.128], [2.137, 4.033, 8.12], [7.879, 7.685, 5.906], [2.94, 0.288, 15.814], [8.198, 4.75, 6.215], [9.816, 9.944, 7.219], [5.176, 10.099, 6.577], [4.969, 8.501, 6.799], [7.59, 0.715, 6.111], [4.941, 4.676, 14.534], [6.93, 6.267, 9.879], [8.616, 7.689, 7.343], [5.698, 8.521, 14.865], [1.861, 3.643, 11.416], [-0.012, 5.69, 11.118], [2.608, 6.528, 8.474], [7.629, 3.704, 10.167], [9.007, 10.452, 5.894], [2.066, 7.973, 13.522], [2.754, 4.738, 10.564], [6.557, 10.31, 10.042], [1.132, 9.573, 11.488], [3.49, 7.952, 6.355], [9.73, 9.288, 14.68], [8.939, 5.746, 11.384], [9.411, 1.744, 10.03], [5.713, 4.445, 13.162], [8.546, 9.016, 5.142], [0.579, 4.46, 12.009], [6.987, 0.029, 8.494], [0.841, 7.789, 6.998], [8.214, 6.169, 5.372], [1.482, 3.083, 5.768], [4.843, 7.661, 10.841], [1.205, 9.452, 9.874], [6.249, 7.796, 6.061], [5.566, 3.624, 7.016], [2.014, 5.215, 9.201], [6.833, 6.975, 12.444], [1.073, 0.381, 9.173], [2.477, 4.132, 6.536], [10.492, 2.224, 7.711], [2.028, 0.396, 17.211], [4.934, 10.185, 10.128], [2.695, 8.891, 9.573], [10.0, 8.615, 13.24], [5.664, 2.043, 7.329], [4.088, 3.887, 6.388], [4.992, 8.235, 8.388], [0.89, 8.306, 12.466], [6.736, 4.058, 5.968], [0.432, 5.43, 9.563], [9.41, 3.754, 5.785], [2.953, 0.386, 20.882], [8.076, 0.215, 18.649], [1.541, 5.643, 21.367], [9.68, 3.531, 17.494], [7.439, 2.12, 19.118], [8.162, 2.144, 22.847], [8.164, 9.14, 22.848], [1.613, 5.468, 19.15], [0.426, 0.393, 21.082], [5.677, 3.894, 21.082], [0.104, 9.144, 22.894], [5.635, 5.858, 17.455], [9.458, 0.392, 22.474], [0.918, 5.885, 15.526], [1.748, 9.24, 19.268], [1.542, 9.143, 21.368], [4.17, 5.542, 18.798], [8.163, 5.644, 22.849], [8.464, 8.489, 15.283], [8.145, 4.02, 18.677], [6.662, 0.16, 17.252], [4.715, 3.298, 15.439], [6.939, 5.724, 19.252], [4.408, 2.247, 18.463], [3.018, 7.434, 18.699], [5.886, 2.162, 16.723], [8.205, 7.387, 20.89], [2.912, 9.14, 22.84], [8.206, 0.388, 20.891], [0.103, 2.144, 22.895], [0.547, 9.438, 17.59], [4.167, 9.208, 18.534], [0.511, 5.187, 17.312], [5.678, 0.395, 21.082], [2.952, 3.89, 20.884], [0.424, 3.893, 21.079], [4.205, 7.393, 22.469], [9.3, 5.905, 18.261], [6.793, 9.144, 21.375], [1.54, 2.144, 21.367], [7.001, 9.133, 19.362], [5.351, 2.143, 22.896], [4.083, 7.19, 16.894], [6.509, 4.006, 17.492], [2.145, 3.925, 17.003], [4.205, 0.392, 22.468], [9.458, 3.892, 22.473], [9.488, 1.961, 15.827], [1.928, 2.111, 19.317], [0.427, 7.392, 21.081], [5.678, 7.394, 21.084], [3.024, 3.784, 18.771], [4.205, 3.892, 22.468], [5.352, 5.642, 22.896], [6.707, 7.545, 17.304], [5.244, 9.116, 16.616], [9.567, 0.384, 14.649], [6.792, 2.144, 21.374], [2.91, 2.141, 22.838], [2.912, 5.644, 22.839], [0.105, 5.642, 22.894], [9.457, 7.392, 22.473], [3.401, 5.302, 14.574], [8.098, 7.452, 18.8], [2.954, 7.388, 20.883], [3.206, 9.209, 15.648], [9.416, 8.933, 18.596], [8.202, 3.891, 20.891], [6.792, 5.644, 21.376], [5.352, 9.145, 22.895], [3.274, 0.557, 18.834], [0.508, 8.954, 15.661], [7.173, 7.237, 14.434], [1.498, 7.469, 17.432], [4.442, 0.633, 16.389], [7.578, 2.301, 15.772], [7.702, 4.7, 12.606], [2.178, 3.388, 14.673], [2.385, 7.205, 15.277], [0.28, 3.178, 14.971], [2.595, 3.114, 12.738], [9.709, 0.643, 17.452], [5.823, 5.751, 15.424], [8.219, 5.501, 14.276]]}, "run_times": ["melt and quench of 2 cells with the learned potential PET-MAD, 64 runs (156 atoms): 1,876 to 5,556 s each on 4 vCPUs (AMD EPYC, Intel Xeon).", "r²SCAN relaxation, 128 runs (156 atoms): 100 to 693 s each on 16 vCPUs (AMD EPYC, Intel Xeon).", "HSE06 single point, 4 runs (156 atoms): 367 to 879 s each on 16 vCPUs (AMD EPYC, Intel Xeon)."]}